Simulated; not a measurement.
{"material": "amorphous SiO₂/largely crystalline HfO₂ with an oxide layer of 50% Ca and 50% U", "family": "dipole layers between amorphous silica and largely crystalline hafnia", "design": {"dopant": "U", "codopant": "Ca", "share": 50}, "added_cations_1e14_per_cm2": {"Ca": 3.63, "U": 3.63}, "method": "Learned potentials made this structure. NEP89 quenched the two films, and PET-MAD relaxed them, and then, with every mass set to 25 u, melted the middle of the stack at 5000 K, held it at 3200 K for 4.5 ps, cooled it to 1400 K in 9 ps and then to 100 K, and relaxed it. r²SCAN at 500 eV (PAW, Γ point, dipole correction) then relaxed it for up to 12 steps, towards 0.12 eV/Å. Atoms tagged 0 stayed where the potentials put them, and those tagged 2 moved as one body. The undoped stacks' and crystalline oxides' values were calculated beforehand in the DFT code, with the same PAW files. A threshold shift is the vacuum step of a blank, which is the same stack with a layer of HfO₂, less this stack's.", "check_against_measurements": "This method missed its check: for six elements, differences between mean shifts were 0.32 V off, where 0.25 was allowed and predicting no change gives 0.44. That supports a large change's direction, and not its size. The other quantities are unchecked. No measured shift was compared for Ca. No measured shift was compared for U.", "limits": "There is no silicon channel, gate metal or fixed charge, and the layer was put at the interface by hand. The potentials have no explicit long-range electrostatics. PET-MAD's energies favour large dipoles more than r²SCAN's do, so it probably exaggerates differences between layers. The slab's free faces can set its gap. The melt's height is fixed by an assumed volume for each oxide, which the added thickness mostly repeats.", "note": "This is one small glass. Its step scatters from glass to glass by 0.6 to 1.2 V, depending on the layer, so only the mean of many is a prediction. A state's shares are as the DFT code divides it among the atoms, and another division would give other shares.", "zero_of_the_shifts": "The blank only adds HfO₂ to HfO₂, which should shift nothing, yet its vacuum step lies 0.26 ± 0.05 V from that of the stack with no layer, for an unknown cause. So the zero of these shifts is unsure by about that much, and those from the blank were mostly more negative than the measured ones.", "threshold_shift_of_all_cells_V": {"mean": -0.321, "standard_error": 0.074, "cells": 124, "mean_from_the_stack_with_no_layer": -0.041}, "r2SCAN": {"vacuum_step_hafnia_less_silica_eV": -0.568, "slab_gap_eV": 1.599, "highest_filled_state_shares": {"O": 0.93, "Si": 0.0, "Hf": 0.06, "U": 0.01, "Ca": 0.0}, "lowest_empty_state_shares": {"O": 0.09, "Si": 0.0, "Hf": 0.0, "U": 0.9, "Ca": 0.0}, "threshold_shift_V": -0.722, "largest_force_left_eV_per_angstrom": 0.109, "dopants": {"Ca": {"effective_coordination_number": 5.67, "oxygen_bond_angstrom": 2.367, "share_of_its_oxygens_on_Si": 0.38, "share_of_its_oxygens_on_Hf": 0.54}, "U": {"effective_coordination_number": 3.86, "oxygen_bond_angstrom": 1.975, "share_of_its_oxygens_on_Si": 0.12, "share_of_its_oxygens_on_Hf": 0.47}}, "Si_O_Si_bridges": 43, "oxygens_on_one_Si": 10, "O_O_bonds": 0}, "structure_from_the_learned_potentials": {"cell_angstrom": [10.5, 10.5, 29.0], "elements": "O Si O Si O O O Si Si Si Si O O O O O O O Si O O O O O O O O Si Si O O O Si Si Si Si O O O O O Si O Si Si O O Si O O O Si Si Si O O Si O O O O O O O O O O Si Si O O Si O O O Hf Hf O O O O Hf Hf O O Hf O O O Hf Hf O Hf O O O O O O Hf Hf Hf O Hf Hf O O O O O O O O O Hf Hf Hf O O O O Hf Hf O O O Hf O O Hf O Hf Hf O Hf O O O O Hf O O O O U U O O O O O O O O Ca Ca O O O U O O Ca Ca O U O O", "tags": "000111001000100001110011001000101100001100001110000111111100111110111110122111221122221221111121112222111211111111122221222222111121212122122222111111111111111111111111", "positions_angstrom": [[5.39, 8.342, 5.644], [2.246, 3.444, 5.727], [2.34, 6.485, 7.711], [3.432, 8.843, 10.666], [9.026, 5.248, 10.437], [5.559, 6.222, 18.149], [1.194, 2.421, 5.01], [0.856, 8.887, 6.226], [7.733, 4.378, 9.972], [4.861, 2.137, 6.342], [2.404, 6.354, 6.082], [0.125, 1.775, 7.335], [10.179, 9.969, 9.894], [1.341, 10.381, 5.788], [5.27, 7.155, 7.959], [6.27, 3.005, 6.354], [5.158, 4.375, 8.202], [3.023, 3.866, 9.556], [5.12, 2.187, 11.943], [8.691, 8.639, 14.764], [3.773, 2.955, 5.435], [7.704, 4.504, 8.238], [8.053, 2.845, 10.544], [5.218, 3.617, 12.652], [3.962, 6.274, 5.714], [1.108, 8.76, 7.823], [2.43, 7.666, 10.057], [6.443, 4.4, 7.207], [5.823, 9.786, 6.257], [7.312, 9.922, 5.668], [7.706, 0.287, 10.192], [1.628, 7.661, 5.487], [5.398, 5.157, 12.097], [7.877, 1.41, 11.317], [0.986, 2.712, 8.315], [5.941, 8.342, 8.815], [6.418, 5.698, 6.214], [5.719, 9.681, 7.886], [3.947, 8.168, 15.218], [0.914, 0.647, 11.958], [4.353, 1.982, 7.893], [0.433, 1.247, 5.831], [5.031, 0.62, 5.784], [8.786, 10.09, 6.221], [1.066, 0.301, 10.326], [4.932, 8.625, 10.083], [3.877, 5.5, 11.444], [1.553, 7.498, 8.725], [9.752, 8.802, 5.958], [9.444, 0.815, 5.369], [1.853, 4.984, 5.392], [2.681, 4.501, 11.013], [0.012, 5.261, 9.831], [8.236, 7.378, 15.647], [3.335, 8.716, 12.257], [1.29, 5.835, 14.115], [10.22, 10.305, 12.86], [5.01, 2.426, 10.325], [0.121, 3.906, 8.962], [8.699, 10.322, 7.836], [7.563, 8.416, 9.24], [6.448, 5.002, 10.768], [2.466, 3.298, 12.031], [0.186, 6.703, 9.113], [1.273, 1.7, 9.551], [2.088, 3.343, 7.326], [1.234, 5.294, 10.945], [8.593, 9.771, 9.327], [4.388, 3.166, 9.007], [6.55, 1.465, 12.239], [8.917, 0.787, 12.431], [5.295, 6.881, 6.357], [5.704, 6.089, 13.312], [7.814, 0.65, 23.986], [7.485, 9.4, 22.173], [4.777, 5.875, 19.891], [7.338, 0.695, 18.421], [0.794, 7.712, 20.319], [10.254, 0.655, 23.935], [4.957, 9.406, 21.977], [10.371, 0.089, 14.462], [1.883, 4.052, 18.395], [1.123, 4.15, 22.462], [2.563, 4.149, 23.988], [5.004, 7.655, 23.935], [8.959, 5.9, 23.562], [5.741, 1.957, 18.09], [7.813, 4.15, 23.99], [2.236, 2.4, 22.174], [4.699, 2.424, 16.331], [7.13, 7.447, 18.319], [3.582, 4.206, 19.462], [2.12, 0.726, 18.727], [8.37, 2.516, 18.247], [2.564, 0.649, 23.988], [8.916, 4.222, 20.194], [6.099, 0.689, 20.288], [8.143, 2.704, 15.334], [7.486, 2.402, 22.174], [3.708, 5.9, 23.563], [3.709, 9.399, 23.562], [6.373, 4.152, 22.463], [0.626, 5.862, 18.259], [9.921, 5.879, 19.903], [10.066, 9.315, 19.9], [2.236, 9.4, 22.173], [0.854, 0.509, 20.358], [6.152, 7.603, 20.301], [2.577, 5.247, 16.812], [0.95, 4.232, 20.279], [0.532, 9.728, 18.085], [5.972, 4.139, 20.387], [3.383, 2.977, 14.88], [6.087, 9.443, 13.539], [4.858, 2.472, 19.862], [1.122, 0.65, 22.462], [8.959, 2.401, 23.563], [10.254, 4.156, 23.932], [10.208, 2.407, 21.978], [8.784, 7.642, 19.665], [7.814, 7.65, 23.987], [1.123, 7.65, 22.46], [8.959, 9.4, 23.562], [2.563, 7.649, 23.986], [10.207, 9.409, 21.976], [10.207, 5.909, 21.976], [4.751, 9.32, 19.805], [8.906, 5.926, 15.298], [10.429, 4.088, 16.492], [9.999, 9.479, 16.191], [2.236, 5.899, 22.173], [9.75, 2.469, 19.863], [6.373, 7.65, 22.462], [8.804, 0.49, 19.802], [6.372, 0.65, 22.461], [8.184, 5.383, 17.932], [7.486, 5.899, 22.176], [10.254, 7.655, 23.932], [3.096, 2.296, 17.669], [3.708, 2.399, 23.564], [4.958, 2.406, 21.979], [5.003, 4.154, 23.934], [5.004, 0.652, 23.934], [4.957, 5.909, 21.978], [2.136, 2.003, 13.637], [4.363, 9.71, 14.154], [6.314, 9.329, 18.378], [8.426, 0.087, 16.802], [0.595, 2.805, 14.137], [6.729, 7.246, 16.155], [0.942, 7.864, 16.049], [2.538, 10.121, 10.145], [5.414, 0.826, 15.424], [10.383, 8.809, 12.421], [4.944, 6.042, 15.486], [2.094, 7.804, 18.245], [3.646, 7.554, 19.861], [8.943, 7.864, 17.097], [3.358, 9.677, 18.343], [8.105, 4.012, 16.617], [2.669, 0.137, 14.707], [0.718, 2.353, 18.489], [1.444, 7.315, 12.448], [7.581, 0.477, 14.588], [4.034, 1.2, 12.666], [0.676, 5.837, 15.932], [3.498, 0.987, 20.125], [5.926, 3.997, 16.204]]}, "structure_after_r2SCAN": {"cell_angstrom": [10.5, 10.5, 29.0], "elements": "O Si O Si O O O Si Si Si Si O O O O O O O Si O O O O O O O O Si Si O O O Si Si Si Si O O O O O Si O Si Si O O Si O O O Si Si Si O O Si O O O O O O O O O O Si Si O O Si O O O Hf Hf O O O O Hf Hf O O Hf O O O Hf Hf O Hf O O O O O O Hf Hf Hf O Hf Hf O O O O O O O O O Hf Hf Hf O O O O Hf Hf O O O Hf O O Hf O Hf Hf O Hf O O O O Hf O O O O U U O O O O O O O O Ca Ca O O O U O O Ca Ca O U O O", "tags": "000111001000100001110011001000101100001100001110000111111100111110111110122111221122221221111121112222111211111111122221222222111121212122122222111111111111111111111111", "positions_angstrom": [[5.39, 8.342, 5.644], [2.246, 3.444, 5.727], [2.34, 6.485, 7.711], [3.444, 8.865, 10.641], [9.028, 5.248, 10.436], [5.68, 6.523, 17.711], [1.194, 2.421, 5.01], [0.856, 8.887, 6.226], [7.739, 4.383, 9.952], [4.861, 2.137, 6.342], [2.404, 6.354, 6.082], [0.125, 1.775, 7.335], [10.177, 9.977, 9.837], [1.341, 10.381, 5.788], [5.27, 7.155, 7.959], [6.27, 3.005, 6.354], [5.158, 4.375, 8.202], [3.017, 3.876, 9.534], [5.102, 2.213, 11.942], [8.774, 8.949, 14.373], [3.773, 2.955, 5.435], [7.704, 4.504, 8.238], [8.057, 2.841, 10.475], [5.241, 3.643, 12.657], [3.962, 6.274, 5.714], [1.108, 8.76, 7.823], [2.444, 7.668, 10.051], [6.443, 4.4, 7.207], [5.823, 9.786, 6.257], [7.312, 9.922, 5.668], [7.663, 0.272, 10.142], [1.628, 7.661, 5.487], [5.411, 5.175, 12.057], [7.852, 1.419, 11.24], [0.986, 2.712, 8.315], [5.941, 8.342, 8.815], [6.418, 5.698, 6.214], [5.719, 9.681, 7.886], [3.919, 8.335, 15.291], [0.929, 0.668, 11.827], [4.353, 1.982, 7.893], [0.433, 1.247, 5.831], [5.031, 0.62, 5.784], [8.786, 10.09, 6.221], [1.088, 0.284, 10.226], [4.945, 8.629, 10.082], [3.883, 5.498, 11.418], [1.553, 7.498, 8.725], [9.752, 8.802, 5.958], [9.444, 0.815, 5.369], [1.853, 4.984, 5.392], [2.693, 4.491, 11.002], [0.015, 5.256, 9.837], [8.316, 7.627, 15.179], [3.33, 8.792, 12.232], [1.366, 5.807, 13.893], [10.242, 10.318, 12.692], [4.999, 2.444, 10.324], [0.121, 3.906, 8.962], [8.699, 10.322, 7.836], [7.568, 8.398, 9.221], [6.446, 4.988, 10.733], [2.538, 3.264, 12.0], [0.19, 6.701, 9.119], [1.331, 1.699, 9.508], [2.088, 3.343, 7.326], [1.243, 5.271, 10.934], [8.582, 9.755, 9.312], [4.382, 3.171, 9.002], [6.551, 1.491, 12.194], [8.925, 0.785, 12.312], [5.295, 6.881, 6.357], [5.737, 6.178, 13.198], [8.017, 0.929, 23.567], [7.689, 9.679, 21.754], [4.969, 6.211, 19.506], [7.56, 0.988, 18.113], [0.981, 7.967, 19.901], [10.458, 0.934, 23.516], [5.16, 9.686, 21.558], [10.59, 0.286, 14.221], [2.119, 4.346, 18.069], [1.327, 4.429, 22.043], [2.766, 4.428, 23.569], [5.208, 7.934, 23.516], [9.163, 6.179, 23.143], [6.036, 2.32, 17.68], [8.017, 4.429, 23.571], [2.44, 2.679, 21.755], [4.823, 2.652, 16.021], [7.262, 7.757, 17.887], [3.724, 4.582, 19.214], [2.348, 0.977, 18.373], [8.634, 2.782, 17.824], [2.767, 0.928, 23.569], [9.084, 4.528, 19.742], [6.339, 1.022, 19.874], [8.123, 2.811, 15.04], [7.689, 2.681, 21.756], [3.912, 6.179, 23.144], [3.912, 9.678, 23.143], [6.577, 4.431, 22.044], [0.732, 6.107, 17.858], [10.077, 6.196, 19.524], [10.294, 9.572, 19.504], [2.439, 9.679, 21.754], [1.106, 0.759, 19.941], [6.378, 7.841, 19.872], [2.698, 5.525, 16.482], [1.084, 4.477, 19.868], [0.764, 9.945, 17.668], [6.153, 4.404, 19.938], [3.163, 3.01, 14.876], [6.018, 9.464, 13.476], [5.025, 2.777, 19.438], [1.326, 0.929, 22.043], [9.163, 2.68, 23.144], [10.458, 4.435, 23.513], [10.412, 2.686, 21.559], [8.978, 7.956, 19.178], [8.018, 7.929, 23.568], [1.327, 7.93, 22.041], [9.162, 9.679, 23.143], [2.767, 7.928, 23.567], [10.411, 9.688, 21.557], [10.411, 6.188, 21.558], [4.896, 9.682, 19.386], [8.915, 6.151, 14.807], [10.418, 4.302, 16.066], [10.168, 9.657, 15.904], [2.439, 6.178, 21.754], [9.994, 2.805, 19.442], [6.577, 7.929, 22.043], [9.069, 0.793, 19.424], [6.576, 0.929, 22.042], [8.221, 5.619, 17.45], [7.69, 6.178, 21.757], [10.458, 7.934, 23.514], [3.485, 2.63, 17.623], [3.912, 2.678, 23.145], [5.162, 2.685, 21.56], [5.207, 4.433, 23.516], [5.208, 0.931, 23.515], [5.161, 6.188, 21.559], [1.983, 2.02, 13.593], [4.345, 9.83, 14.133], [6.481, 9.644, 17.994], [8.611, 0.244, 16.522], [0.463, 2.961, 13.723], [6.83, 7.632, 15.759], [1.067, 8.041, 15.547], [2.558, 10.109, 10.045], [5.482, 1.009, 15.177], [10.441, 8.826, 12.269], [4.991, 6.298, 15.357], [2.457, 8.079, 17.62], [3.841, 7.904, 19.412], [9.132, 7.99, 16.618], [3.58, 10.0, 17.82], [8.136, 4.196, 16.23], [2.684, 0.267, 14.739], [0.987, 2.62, 18.046], [1.505, 7.348, 12.353], [7.586, 0.538, 14.382], [4.019, 1.211, 12.644], [0.659, 6.062, 15.646], [3.792, 1.071, 19.759], [5.958, 4.24, 15.777]]}, "run_times": ["melt and quench of 2 cells with the learned potential PET-MAD, 64 runs (168 atoms): 3,967 to 7,503 s each on 4 vCPUs (AMD EPYC).", "r²SCAN relaxation, 128 runs (168 atoms): 435 to 2,648 s each on 16 vCPUs (AMD EPYC, Intel Xeon).", "HSE06 single point, 4 runs (168 atoms): 721 to 2,052 s each on 16 vCPUs (AMD EPYC, Intel Xeon)."]}